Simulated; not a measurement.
{"formula": "SbTeSe", "space_group": "C2/m", "property": "surface energy and work function", "of": {"face": "(0 0 1)", "terminations": ["half a plane of Sb, with Se at 1.53 Å beneath it as cut", "half a plane of Sb, with Te at 1.08 Å beneath it as cut"]}, "method": {"name": "r²SCAN+rVV10 on a slab", "program": "dft", "known_error": "In our r²SCAN tests, work functions were 0.2 eV too low on average and up to 0.7 (37 faces of 16 crystals), and five elements' mean surface energies within 21% of measurement; compounds' are untested."}, "notes": ["The surface stress is rough: in our test on one face of a metal, it went from 0.8 to 1.9 N/m with the mesh and the thickness.", "Layers, chains or molecules can stay where the learned potential left them, with forces under the limit, so the outer atoms' moves are unsure.", "The cut leaves half of one plane on each side, and a face that ends in a whole plane can have very different values.", "The cut breaks 5.0 Sb–Se (2.56 to 2.92 Å) and 3.3 Sb–Te (3.06 Å) bonds per nm², besides 1.7 Sb–Te (3.37 Å) contacts, for the two new faces together.", "The slab's two sides differ, so its energy and stress are their means, and any pair of numbers is in the order of the terminations.", "The slab is bare and stoichiometric. A learned potential (PET-OMat) chose its cut and starting positions, from which r²SCAN+rVV10 relaxed it, with its middle held. A reconstruction may have been missed, and no other thickness was tried.", "The values leave out spin–orbit coupling."], "caution": "The crystal's structure or ground state is in some doubt; see the notes after the results.", "values": {"mean_surface_energy_J_per_m2": 0.44, "work_function_eV": [5.18, 5.04], "mean_tensile_surface_stress_averaged_over_directions_N_per_m": 0.6, "outer_atoms_move_out_from_slab_middle_A": [{"Sb": -0.35}, {"Sb": -0.33}]}, "structure": {"cell": {"a": 14.282, "b": 4.186, "c": 6.737, "beta": 114.72}, "sites": [["Sb", "4i", 0.2295, 0, 0.2387], ["Te", "4i", 0.4181, 0, 0.0624], ["Se", "4i", 0.1349, 0, 0.4889]], "relaxed_in": "r²SCAN+rVV10", "starting_structure": "a calculated one from the Alexandria database", "slab": {"atoms": 36, "thickness_A": 18.4, "surface_cell": {"a": 7.44, "b": 8.37, "gamma": 106.3}}}, "ground_state": {"method": "r²SCAN+rVV10", "program": "dft", "energy_above_hull_meV_per_atom": 48, "magnetic_order": "none"}, "notes_on_the_results": {"notes": ["Another cut of this face gives 0.46 J/m², as the mean of its two sides.", "The remaining notes are on the crystal's structure and ground state.", "The ground state's bands, in r²SCAN+rVV10, touch or overlap only slightly, and that functional can close a real gap."]}, "run_times": {"this_property": ["The learned potential PET-OMat, first guess at the structure, which DFT may not use (6 atoms): 8 s on 4 vCPUs (AMD EPYC).", "The learned potential PET-OMat, screening and relaxations of candidate slabs, 3 runs (at most 128 atoms): from 72 s (1 face) to 2.8 min (14 faces) on 16 vCPUs (AMD EPYC), summing to 5.3 min.", "r²SCAN+rVV10 relaxation in a fixed cell, 4 runs (cell with vacuum): from 30 s (18 atoms, 45 k-points, 5 steps) to 2.7 min (36 atoms, 25 k-points, 9 steps) on 16 vCPUs (AMD EPYC), summing to 6.5 min.", "r²SCAN+rVV10 single point, 7 runs: from 21 s (6 atoms, 1,170 k-points) to 2.2 min (36 atoms, 56 k-points, cell with vacuum) on 16 vCPUs (AMD EPYC), summing to 6.4 min.", "r²SCAN+rVV10 single point with band energies (18 atoms, 91 k-points, bands at 32 k-points, cell with vacuum): 44 s on 16 vCPUs (AMD EPYC).", "Together these used 5.0 vCPU-hours.", "These runs were for 4 cuts of its faces together."]}}